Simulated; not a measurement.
{"formula": "IrP3", "space_group": "Im-3", "property": "point defect", "of": {"defect": "Si on P's site"}, "method": {"name": "HSE06 supercell at one k-point, with the atoms held where r²SCAN left them after a search in PBEsol, and corrected for its size", "program": "VASP 6.6.1, with our DFT code for the band gap and the permittivities, and pydefect 0.10.1 for the correction", "known_error": "Only two deep acceptors' levels were checked, which were 0.06 and 0.13 eV deeper than measured."}, "notes": ["Charges from +1 to −1 were calculated, in a supercell of 64 atoms whose images lie 11.4 Å apart. There, at one mean-value k-point, away from Γ, VASP relaxed six defect structures with PBEsol, and then, with r²SCAN, the best at each charge that the defect held. A relaxation stops, often at its first step in the second functional, once it is predicted to gain under 4 meV more in the first or 8 meV in the second, and that gain is counted. One that runs out of steps may have up to 50 meV left. The size correction (after Kumagai and Oba) uses a static permittivity of 15.9.", "This method can miss carriers that trap themselves on low-spin Co in its oxides, so it may miss one on Ir here, and a shallow level may in truth be deep.", "Only the nearest neighbours are listed, so longer bonds may be left out.", "A shallow level's depth isn't the hybrid's own, since the model takes its mass and permittivity from the study in r²SCAN."], "caution": "Some of these results are doubtful; see the notes after them.", "values": {"host_band_gap_eV": 0.72, "stable_charges": [0, -1], "transition_levels": [{"charges": "0/-1", "above_valence_band_eV": 0.0, "below_conduction_band_eV": 0.72, "kind": "shallow acceptor"}]}, "structure": {"cell": {"a": 8.043}, "sites": [["Ir", "8c", 0.25, 0.25, 0.25], ["P", "24g", 0, 0.1392, 0.3542]], "relaxed_in": "r²SCAN", "starting_structure": "a calculated one from the Materials Project"}, "ground_state": {"method": "r²SCAN", "program": "our DFT code", "energy_above_hull_meV_per_atom": 0, "magnetic_order": "none"}, "notes_on_the_results": {"notes": ["VASP then ran HSE06 on two of the defect's structures and on the perfect cell, with the atoms held. Those are the states that were stable in r²SCAN or might become so, and the hybrid hasn't tested any other charge. The valence-band top is the perfect cell's highest level, moved by r²SCAN's step from its k-point to the true top, and the gap of 0.7 eV is HSE06's by our DFT code. These values leave out spin–orbit coupling, which widens the ground state's gap by 0.06 eV.", "As the Fermi level rises through the gap, the defect's charge goes from 0 to −1. (0/−1) is shallow: no deeper state of its hole was found, and a hydrogen-like model with a calculated band mass of 0.16 free-electron masses binds it by under 0.01 eV. No positive state was found to be stable in the gap.", "Counting from the valence-band top, the study from r²SCAN's energies, in the same gap, has (0/−1) shallow, under 0.01 eV from the valence-band top by a hydrogen-like model.", "At a charge of −1, it has 2 P at 2.27 to 2.36 Å and 2 Ir at 2.38 Å, where P had 2 P at 2.24 to 2.35 Å and 2 Ir at 2.35 Å.", "In HSE06 some of the charge is in a band at a charge of 0, so that state is left out.", "These further numbers aren't settled. A state at a charge of 0 isn't counted, since some of the charge is in a band. If it is counted, then by HSE06's own states, at 0 and −1, (0/−1) lies 0.68 eV inside the valence band. The energy of so spread a hole depends on the cell. At its one k-point, the perfect crystal's highest filled level lies 1.04 eV below the valence-band top, and the hole gains up to 0.13 eV by exchange with itself.", "The remaining notes are on the crystal's structure and ground state.", "In r²SCAN, a gap as narrow as this crystal's is often half the real one, or less."]}, "run_times": {"this_property": ["Our DFT code, r²SCAN single point (16 atoms, 32 k-points): 8 s on 4 vCPUs (AMD EPYC).", "Our DFT code, HSE06 single point with band energies (16 atoms, 4×4×4 k-mesh, bands at 2 k-points): 63 s on 16 vCPUs (AMD EPYC).", "Our DFT code, r²SCAN single point with band energies (16 atoms, 5×5×5 k-mesh, bands at 4 k-points): 10 s on 4 vCPUs (AMD EPYC).", "Our DFT code, r²SCAN DFPT Γ-point phonons, permittivity and Born charges with their ground state (16 atoms, 6×6×6 k-mesh, further k-points of its own for the field's response): 79 s on 16 vCPUs (AMD EPYC).", "pydefect, finite-size charge corrections, 6 runs: 2 to 3 s each on 4 vCPUs (AMD EPYC), summing to 17 s.", "Its runs, timed or not, include those on the perfect crystal, and the semilocal search for the defect's structures."]}}